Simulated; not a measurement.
{"formula": "Zr2Cr3Fe", "space_group": "Amm2", "property": "electric field gradients and quadrupole couplings", "method": {"name": "r²SCAN", "program": "dft", "known_error": "In our tests on 74 crystals, none a known magnet or with a U, 83 quadrupole couplings lay typically 10% from the measured ones, but small ones can be far off, and in four salts with nearly degenerate d orbitals Fe's Mössbauer splittings were mostly 1.6 to 3 times too large."}, "notes": ["The gradients are for atoms at rest. Vzz is the tensor's principal value of largest size. A coupling is the size of eQVzz/h, for the isotope's tabulated quadrupole moment Q (Stone, IAEA, INDC(NDS)-0833, 2021). A site's number counts its element's sites in the structure's order.", "The remaining notes are on the crystal's structure and ground state.", "r²SCAN puts the magnetic metals Cr, Fe and Co too low in energy beside many of their compounds, so one that has been made can seem unstable, most of all where that element is among its competing phases.", "A non-collinear magnetic order, of which none was calculated, may be lower.", "r²SCAN can give a metal moments that are too large, or that the real one lacks, and can choose the wrong order.", "r²SCAN's large moments on Cr made several metals' volumes over 5% too large in our tests."], "caution": "Some of these results are doubtful; see the notes after them.", "structure": {"cell": {"a": 8.239, "b": 5.117, "c": 9.193}, "sites": [["Zr", "4c", 0.1952, 0, 0], ["Zr", "4c", 0.3177, 0, 0.3322], ["Cr", "2a", 0, 0, 0.5028], ["Cr", "2b", 0.5, 0, 0.8359], ["Cr", "4c", 0.261, 0, 0.6645], ["Cr", "4d", 0, 0.2448, 0.254], ["Fe", "4e", 0.5, 0.2435, 0.0805]], "relaxed_in": "r²SCAN", "starting_structure": "a calculated one from the Materials Project"}, "values": {"sites": {"Zr1": {"Vzz_1e21_V_per_m2": -2.16, "asymmetry": 0.59, "isotope": "91Zr", "quadrupole_coupling_size_MHz": 9.19, "highest_NQR_line_MHz": 2.6}, "Zr2": {"Vzz_1e21_V_per_m2": 1.67, "asymmetry": 0.54, "isotope": "91Zr", "quadrupole_coupling_size_MHz": 7.1, "highest_NQR_line_MHz": 2.03}, "Cr1": {"Vzz_1e21_V_per_m2": -1.87, "asymmetry": 0.54, "Vzz_axis": "at 40° to its shortest bond (to Cr)", "isotope": "53Cr", "quadrupole_coupling_size_MHz": 6.79, "highest_NQR_line_MHz": 3.55}, "Cr2": {"Vzz_1e21_V_per_m2": -2.39, "asymmetry": 0.64, "Vzz_axis": "along c", "isotope": "53Cr", "quadrupole_coupling_size_MHz": 8.66, "highest_NQR_line_MHz": 4.62}, "Cr3": {"Vzz_1e21_V_per_m2": -2.34, "asymmetry": 0.92, "Vzz_axis": "at 43° to its shortest bond (to Fe)", "isotope": "53Cr", "quadrupole_coupling_size_MHz": 8.48, "highest_NQR_line_MHz": 4.8}, "Cr4": {"Vzz_1e21_V_per_m2": 1.85, "asymmetry": 0.85, "isotope": "53Cr", "quadrupole_coupling_size_MHz": 6.71, "highest_NQR_line_MHz": 3.74}, "Fe": {"Vzz_1e21_V_per_m2": 3.82, "asymmetry": 0.9}}}, "ground_state": {"method": "r²SCAN", "program": "dft", "energy_above_hull_meV_per_atom": 129, "magnetic_order": "ferrimagnetic"}, "notes_on_the_results": {"notes": ["By Löwdin's projections, Cr1's d orbitals hold 5.06 electrons, and dxy + dx²−y² − (dxz + dyz)/2 − dz² is −0.06, with z along the axis of Vzz; Cr2's d orbitals hold 5.17 electrons, and dxy + dx²−y² − (dxz + dyz)/2 − dz² is −0.01, with z along the axis of Vzz; Cr3's d orbitals hold 5.07 electrons, and dxy + dx²−y² − (dxz + dyz)/2 − dz² is −0.10, with z along the axis of Vzz. These counts move charge from anions to cations, so they compare only between sites with like neighbours, and to about 0.03 electron. A positive imbalance makes Vzz more positive, but uneven p orbitals, which aren't counted, often outweigh it.", "At Zr1, Zr2 and Fe, a coarser mesh of k-points may change the gradient by up to a quarter, or by 0.04 × 10²¹ V/m² where it is small.", "The gradients are those of the magnetic state, whose order, uneven filling of the orbitals or slight distortion can give a site a gradient or an asymmetry that the structure's symmetry forbids. Where it makes a site's atoms differ, the largest is given. Vzz runs from −0.78 to +1.85 at Cr4 and from −3.13 to +3.82 at Fe. An NQR line leaves out the hyperfine field of that order, which would split it.", "Where the asymmetry is near 1, Vzz's sign and axis say little.", "The remaining notes are on the crystal's structure and ground state.", "Another structure of this formula, one built by analogy with a form of Zr₂V₃Fe, in space group C2/m, lies 6 meV per atom below the crystal.", "In its magnetic order, a distortion strains the crystal by up to 1.4% and shifts atoms by up to 0.05 Å, which is averaged out in the structure that is given."]}, "run_times": {"this_property": ["r²SCAN single point with electric field gradients, 2 runs (12 atoms, spin-polarised): 2.0 min (480 k-points) and 3.5 min (1,008 k-points) on 16 vCPUs (AMD EPYC).", "r²SCAN single point (12 atoms, 480 k-points, spin-polarised): 4.0 min on 16 vCPUs (AMD EPYC).", "Together these used 2.5 vCPU-hours."]}}